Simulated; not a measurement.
{"formula": "PdAu2Bi2Sb2", "space_group": "C2/m", "property": "Mössbauer parameters", "of": {"nucleus": "197Au"}, "method": {"name": "r²SCAN+rVV10", "program": "dft", "known_error": "Those of linear gold(I) were 11 to 38% too small, and those of square-planar gold(III) up to 1.9 mm/s off, most of all where the measured one is near zero."}, "notes": ["Spin–orbit coupling is left out, which can move the gradients at and beside Au, Bi and Sb. In our tests it moved some heavy elements' by next to nothing, and Bi's in Bi₂Se₃ by over half.", "The line was fitted to shifts from −1.47 to +2.45 mm/s, so one outside that range may be further off."], "caution": "The crystal's structure or ground state is in some doubt; see the notes after the results.", "structure": {"cell": {"a": 12.953, "b": 4.169, "c": 7.323, "beta": 119.96}, "sites": [["Pd", "2a", 0, 0, 0], ["Au", "4i", 0.1648, 0, 0.8308], ["Bi", "4i", 0.4847, 0, 0.7259], ["Sb", "4i", 0.2401, 0, 0.2807]], "relaxed_in": "r²SCAN+rVV10", "starting_structure": "a calculated one from the Alexandria database"}, "values": {"sites": {"Au": {"isomer_shift_mm_per_s": null, "quadrupole_splitting_mm_per_s": 1.49, "Vzz_1e21_V_per_m2": 13.9, "asymmetry": 0.26, "Vzz_axis": "at 89° to its shortest bond (to Sb)"}}}, "ground_state": {"method": "r²SCAN+rVV10", "program": "dft", "energy_above_hull_meV_per_atom": 91, "magnetic_order": "none"}, "notes_on_the_results": {"notes": ["The parameters are for atoms at rest. Velocities are for the γ ray of 77.3 keV. The splitting has the sign of eQVzz, for the ground level's tabulated quadrupole moment Q of +547 mb (Stone, IAEA, INDC(NDS)-0833, 2021).", "At Au the isomer shift comes out as +2.50 mm/s.", "By Löwdin's projections in the DFT code, Au's d orbitals hold 9.66 electrons, and dxy + dx²−y² − (dxz + dyz)/2 − dz² is −0.09, with z along the axis of Vzz. These counts move charge from anions to cations, so they compare only between sites with like neighbours, and to about 0.03 electron. A positive imbalance makes Vzz more positive, but uneven p orbitals, which aren't counted, often outweigh it.", "The isomer shift is against a source in Pt, from the density at the nucleus by a straight line that is fitted to the measured shifts of 12 sites. It misses those by nearly a fifth of their range, so the shift isn't given as a value.", "The remaining notes are on the crystal's structure and ground state.", "Started from a learned potential's guess instead, DFT relaxes the crystal into another form, with space group C2/m and 24.58 Å³ per atom, which is 14 meV per atom lower, and which the energy above the hull doesn't count."]}, "run_times": {"this_property": ["r²SCAN+rVV10 single point with electric field gradients (7 atoms, 2,400 k-points): 45 s on 16 vCPUs (Intel Xeon).", "r²SCAN+rVV10 single point with electric field gradients on a coarser k-mesh as a check (7 atoms, 1,215 k-points): 66 s on 4 vCPUs (Intel Xeon).", "r²SCAN+rVV10 single point (7 atoms, 576 k-points): 13 s on 16 vCPUs (AMD EPYC).", "Together these used 20 vCPU-minutes."]}}